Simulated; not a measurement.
{"formula": "K4(O2)F6", "space_group": "P-1", "property": "spin–orbit splittings at the band edges", "method": {"name": "r²SCAN with spin–orbit coupling", "program": "dft", "known_error": "In our tests on 11 semiconductors with no atom heavier than tellurium, r²SCAN's split-off energies were typically 5% under the measured ones (in Carrier and Wei, arXiv:cond-mat/0403409), while its gaps are usually too narrow, and its spin splittings have had only one test against measurement (Sakano et al., arXiv:1205.3005)."}, "notes": ["The bands, and so the gap, were made self-consistent with spin–orbit coupling, with no atom moved.", "The crystal has an inversion, which with time reversal keeps every level twofold, so no band's spins are split.", "Coordinates of k are in the reciprocal axes of the conventional cell."], "caution": "The crystal's structure or ground state is in some doubt; see the notes after the results.", "structure": {"cell": {"a": 5.297, "b": 6.518, "c": 8.037, "alpha": 65.9, "beta": 90.21, "gamma": 68.06}, "sites": [["K", "2i", 0.0512, 0.415, 0.2566], ["K", "2i", 0.3309, 0.8699, 0.9187], ["O", "2i", 0.474, 0.5788, 0.4278], ["F", "2i", 0.1396, 0.1842, 0.0537], ["F", "2i", 0.2554, 0.2698, 0.6138], ["F", "2i", 0.4597, 0.5538, 0.7652]], "relaxed_in": "r²SCAN", "starting_structure": "a calculated one from the Alexandria database"}, "values": {"r²SCAN_gap_without_the_coupling_eV": 0.44, "r²SCAN_gap_with_the_coupling_eV": 0.44, "valence_top_at": "zone-boundary point k = (0, 0.5, 0.5)", "conduction_bottom_at": "zone-boundary point k = (0.5, 0, 0)", "valence_spin_splitting_meV": 0, "valence_spin_splitting_coefficient_α_eV_Å": 0, "conduction_spin_splitting_meV": 0, "conduction_spin_splitting_coefficient_α_eV_Å": 0}, "ground_state": {"method": "r²SCAN", "program": "dft", "energy_above_hull_meV_per_atom": 72, "magnetic_order": "none"}, "notes_on_the_results": {"notes": ["Without the coupling, neither edge is a threefold level that lies clear of the other bands, so no split-off energy is given.", "The remaining notes are on the crystal's structure and ground state.", "In r²SCAN, a gap as narrow as this crystal's is often half the real one, or less."]}, "run_times": {"this_property": ["r²SCAN+SOC single point with band energies (12 atoms, 60 k-points, with a search for the band edges over many further k-points): 7 s on 16 vCPUs (AMD EPYC)."]}}